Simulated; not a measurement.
{"formula": "Pb3Te2S", "space_group": "Immm", "property": "band gap", "method": {"name": "HSE06, without phonons or spin–orbit coupling, but for the values that name the coupling", "program": "dft", "known_error": "In our tests on 56 compounds of Tl, Pb or Bi, HSE06 without spin–orbit coupling missed the measured gap by 0.5 eV on average, and was usually too wide."}, "notes": ["The change that spin–orbit coupling makes to the gap is from HSE06 made self-consistent with it.", "The gap with the coupling is the one to compare with measurement.", "In our tests on 16 gaps under 4 eV, HSE06 with the coupling was 0.2 eV narrower than measured on average, and it can be 1 eV narrower in an ionic crystal.", "Coordinates of k are in the reciprocal axes of the conventional cell.", "The remaining notes are on the crystal's structure and ground state.", "The ground state's two gaps alone don't show whether spin–orbit coupling has inverted the bands."], "caution": "Some of these results are doubtful; see the notes after them.", "values": {"band_gap_eV": 0.87, "gap_type": "indirect, but nearly direct", "valence_top_at": "zone-boundary point k = (0.5, 0.5, 0)", "conduction_bottom_at": "zone-boundary point k = (0, 0.5, 0.5)", "least_direct_gap_eV": 0.89, "least_direct_gap_at": "zone-boundary point k = (0.5, 0.5, 0)", "band_gap_with_spin_orbit_eV": 0.18, "gap_type_with_spin_orbit": "indirect", "least_direct_gap_with_spin_orbit_eV": 0.21}, "structure": {"cell": {"a": 4.445, "b": 6.347, "c": 13.382}, "sites": [["Pb", "2a", 0, 0, 0], ["Pb", "4i", 0, 0, 0.3506], ["Te", "4j", 0.5, 0, 0.1731], ["S", "2d", 0.5, 0, 0.5]], "relaxed_in": "r²SCAN+rVV10", "starting_structure": "a calculated one from the Alexandria database"}, "ground_state": {"method": "r²SCAN+rVV10", "program": "dft", "energy_above_hull_meV_per_atom": 37, "band_gap_eV": 0.71, "band_gap_with_spin_orbit_eV": 0.06, "magnetic_order": "none"}, "notes_on_the_results": {"notes": ["In so narrow a gap the coupling may have inverted the bands, which this calculation doesn't check."]}, "run_times": {"this_property": ["HSE06 single point with band energies (6 atoms, 72 k-points, bands at 4 k-points): 10 s on 16 vCPUs (Intel Xeon).", "HSE06+SOC single point (6 atoms, 72 k-points): 2.5 min on 16 vCPUs (Intel Xeon).", "HSE06+SOC single point with band energies, 3 runs (6 atoms, 72 k-points, bands at 5 k-points): 2.0 to 2.9 min each on 16 vCPUs (Intel Xeon), summing to 7.7 min.", "Together these used 2.7 vCPU-hours."]}}